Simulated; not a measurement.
{"formula": "Tl3Ce3US8", "space_group": "R-3m", "property": "band gap", "method": {"name": "HSE06, without phonons or spin–orbit coupling", "program": "dft", "known_error": "We have no test on such magnets, and in our tests on four magnetic dioxides of actinides HSE06 missed the measured gap by 0.3 eV on average."}, "notes": ["The least direct gap is taken within one spin.", "Spin–orbit coupling, which is left out, splits a partly filled f shell, and may change this gap markedly.", "Coordinates of k are in the reciprocal axes of the conventional cell.", "The remaining notes are on the crystal's structure and ground state.", "r²SCAN leaves the 4f electron of trivalent Ce at the Fermi level, which can make an insulator a metal. A partly filled 4f shell has several states in r²SCAN, and a calculation can end in one that is up to 0.1 eV per atom above the lowest.", "A partly filled 5f shell has several states in r²SCAN, and a calculation can end in one that is up to 0.1 eV per atom above the lowest, with another gap and another ranking of the magnetic orders.", "The ground state's moments on uranium are the spins alone, without the orbital moments that spin–orbit coupling brings. The real moments on uranium, and their order, may be quite different, or they may vanish.", "r²SCAN puts the filled 5f levels of uranium too high and the empty ones too low, so the real gap may be much wider than r²SCAN's.", "r²SCAN+rVV10 can choose the wrong magnetic order, or give one to a crystal that really has none."], "caution": "Some of these results are doubtful; see the notes after them.", "values": {"band_gap_eV": 2.3, "gap_type": "indirect", "valence_top_at": "zone-boundary point k = (0, 0, 1.5)", "conduction_bottom_at": "zone-boundary point k = (0.5, 0, 0.5)", "least_direct_gap_eV": 2.61, "least_direct_gap_at": "zone-boundary point k = (0, 0, 1.5)", "band_gap_with_spin_orbit_eV": null}, "structure": {"cell": {"a": 8.332, "c": 22.142}, "sites": [["Tl", "9d", 0.5, 0, 0.5], ["Ce", "9e", 0.5, 0, 0], ["U", "3a", 0, 0, 0], ["S", "6c", 0, 0, 0.2648], ["S", "18h", 0.1595, 0.8405, 0.0661]], "relaxed_in": "r²SCAN+rVV10", "starting_structure": "a calculated one from the Alexandria database"}, "ground_state": {"method": "r²SCAN+rVV10", "program": "dft", "energy_above_hull_meV_per_atom": 52, "band_gap_eV": 0.25, "band_gap_with_spin_orbit_eV": 0.2, "magnetic_order": "ferromagnetic", "kind_of_order_is_decided_in_this_method": false}, "notes_on_the_results": {"notes": ["Both edges belong to the majority spin.", "HSE06's state is the lower of two that were found with the d or f orbitals filled differently, by 4 meV per atom.", "HSE06 with spin–orbit coupling isn't set up here for magnets. The change that the coupling makes in r²SCAN+rVV10 would leave a gap of 2.25 eV, but what it does to this partly filled shell there needn't hold in HSE06.", "The remaining notes are on the crystal's structure and ground state.", "The magnetic order is undecided, since no other order was obtained on this structure.", "A distortion to a lower symmetry strains the crystal by up to 0.3% and shifts atoms by up to 0.01 Å, which is averaged out in the structure that is given."]}, "run_times": {"this_property": ["HSE06 single point with band energies, with its SCF unconverged (15 atoms, 16 k-points, bands at 4 k-points, spin-polarised): 75 s on 16 vCPUs (Intel Xeon).", "HSE06 single point with band energies, 2 runs (15 atoms, 16 k-points, bands at 4 k-points, spin-polarised): 24 to 42 min each on 16 vCPUs (Intel Xeon).", "PBEsol+U single point, with its SCF unconverged, 2 runs (15 atoms, 6 k-points, spin-polarised): 7.4 to 8.1 min each on 4 vCPUs (Intel Xeon).", "PBEsol+U single point, 2 runs (15 atoms, 6 k-points, spin-polarised): 44 s to 9.1 min each on 4 vCPUs (Intel Xeon).", "PBEsol+U search for the lowest filling of the orbitals (15 atoms, 6 k-points, spin-polarised, light settings): 2.8 min on 4 vCPUs (Intel Xeon).", "Together these used 20 vCPU-hours."]}}